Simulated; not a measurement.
{"formula": "Al3AsSe3", "space_group": "Cm", "property": "phonon spectrum", "method": {"name": "harmonic phonons by finite displacements in r²SCAN+rVV10", "program": "The DFT code for the forces and phonopy 4.13 for the dynamical matrices, with our own scripts for the force constants, their interpolation and the sums", "known_error": "In our tests of r²SCAN on insulators without moments, the highest optical frequency at Γ, without any longitudinal shift, was typically 1.3% from the measured one (91 crystals) and the entropy at 298 K 1.2% (62), with nine in ten within about 6 and 4%, but one soft polar mode was 30% too low. Those tests had phonopy's usual interpolation, and not this one, which hasn't been tested against measurement. It's least sure for the softest sound waves, which it can make too stiff or too soft, and so for the displacements, above all in layers, chains or molecules."}, "notes": ["The force constants are from frozen waves at 6 distinct wavevectors, on a superlattice that is at least 7 Å across.", "The LO–TO splitting is from Born charges and ε∞ found by perturbation theory with r²SCAN.", "The optical frequencies at Γ are without the shift of the longitudinal modes.", "On a superlattice under 10 Å across the displacements may be off by 5% or more, since it has few of the long waves on which they rest.", "The sums over the modes are given whether or not the crystal survives to each temperature, and leave out anharmonicity and thermal expansion.", "An instability between the calculated wavevectors could be missed, as could a weak one to a uniform strain.", "The Debye temperature is that of a Debye spectrum with the same mean frequency, and can lie far from the usual one, which rests on the sound waves.", "Wavevectors q are in the reciprocal axes of the conventional cell.", "The remaining notes are on the crystal's structure and ground state.", "The gap in r²SCAN+rVV10 is typically 20 to 30% too narrow, by our tests."], "values": {"has_imaginary_modes": false, "highest_frequency_cm-1": 452, "optical_frequencies_at_gamma_cm-1": [53, 73, 85, 100, 111, 126, 168, 200, 212, 276, 309, 316, 341, 342, 360, 379, 413, 436], "highest_longitudinal_frequency_at_gamma_cm-1": 449, "frequencies_at_zone_boundary_cm-1": {"q = (1, 0, 0)": [44, 53, 54, 57, 66, 78, 97, 102, 119, 164, 194, 211, 275, 311, 319, 340, 357, 364, 393, 435, 452], "q = (0, 0, 1/2)": [45, 47, 65, 71, 81, 82, 99, 127, 137, 160, 173, 209, 274, 309, 336, 340, 343, 358, 388, 406, 446], "q = (1, 0, 1/2)": [49, 58, 60, 85, 90, 94, 101, 111, 123, 169, 177, 190, 274, 309, 318, 337, 358, 367, 386, 424, 448], "q = (1/2, 1/2, 1/2)": [66, 74, 87, 99, 105, 111, 112, 126, 138, 196, 200, 212, 298, 305, 321, 334, 357, 372, 387, 394, 423], "q = (1/2, 1/2, 0)": [73, 90, 93, 100, 117, 120, 128, 134, 143, 187, 192, 200, 300, 308, 324, 337, 351, 356, 373, 388, 417]}, "dispersion_cm-1": {"(ζ, 0, 0)": {"ζ = 0": [0, 0, 0, 53, 73, 85, 100, 111, 127, 169, 200, 213, 276, 309, 316, 341, 360, 364, 380, 426, 449], "ζ = 1/4*": [15, 15, 33, 53, 73, 83, 101, 107, 124, 169, 201, 210, 276, 309, 316, 341, 360, 364, 382, 428, 449], "ζ = 1/2*": [29, 30, 53, 62, 72, 77, 97, 102, 120, 169, 202, 208, 275, 310, 317, 341, 359, 363, 386, 431, 450], "ζ = 3/4*": [40, 43, 53, 65, 70, 78, 93, 102, 118, 167, 196, 210, 275, 310, 318, 340, 358, 364, 391, 434, 452], "ζ = 1": [44, 53, 54, 57, 66, 78, 97, 102, 119, 164, 194, 211, 275, 311, 319, 340, 357, 364, 393, 435, 452]}, "(0, ζ, 0)": {"ζ = 0": [0, 0, 0, 56, 73, 86, 101, 111, 126, 168, 200, 212, 286, 316, 316, 342, 360, 379, 383, 413, 436], "ζ = 1/4*": [45, 62, 78, 83, 98, 104, 121, 129, 145, 171, 195, 202, 298, 311, 330, 335, 356, 364, 375, 399, 425], "ζ = 1/2*": [75, 91, 91, 98, 116, 121, 128, 135, 143, 187, 195, 197, 299, 310, 323, 337, 352, 356, 373, 388, 417], "ζ = 3/4*": [65, 71, 77, 84, 95, 102, 115, 129, 141, 168, 188, 202, 293, 309, 328, 334, 357, 363, 374, 413, 433], "ζ = 1": [44, 53, 54, 57, 66, 78, 97, 102, 119, 164, 194, 211, 275, 311, 319, 340, 357, 364, 393, 435, 452]}, "(0, 0, ζ)": {"ζ = 0": [0, 0, 0, 53, 73, 85, 100, 111, 126, 168, 200, 212, 276, 309, 337, 341, 343, 365, 388, 418, 445], "ζ = 1/8*": [15, 17, 29, 54, 78, 85, 100, 106, 129, 167, 197, 212, 275, 309, 338, 340, 343, 364, 388, 416, 445], "ζ = 1/4*": [30, 32, 52, 57, 84, 90, 100, 101, 134, 164, 189, 211, 275, 309, 338, 339, 343, 362, 388, 412, 445], "ζ = 3/8*": [41, 42, 62, 66, 83, 86, 100, 115, 138, 161, 179, 209, 275, 309, 337, 339, 343, 359, 388, 407, 446], "ζ = 1/2": [45, 47, 65, 71, 81, 82, 99, 127, 137, 160, 173, 209, 274, 309, 336, 340, 343, 358, 388, 406, 446]}}, "density_of_states": {"bin_width_cm-1": 25, "percent_of_modes": [0, 2, 9, 13, 11, 7, 3, 8, 3, 0, 0, 5, 7, 8, 11, 5, 4, 3, 0]}, "mean_frequency_cm-1": 220, "mean_frequency_by_element_cm-1": {"Al": 309, "As": 180, "Se": 144}, "debye_temperature_of_the_mean_frequency_K": 422, "widest_gap_cm-1": 61, "branch_groups": [{"branches": 9, "range_cm-1": [0, 152], "kinetic_energy_percent": {"Se": 66, "Al": 17, "As": 17}}, {"branches": 3, "range_cm-1": [160, 213], "kinetic_energy_percent": {"Se": 68, "As": 27}}, {"branches": 9, "range_cm-1": [274, 452], "kinetic_energy_percent": {"Al": 81, "Se": 12}}], "zero_point_energy_meV_per_atom": 40.9, "vibrational_free_energy_meV_per_atom": {"50 K": 40, "100 K": 37, "200 K": 20, "298 K": -6, "600 K": -128, "1000 K": -348}, "vibrational_entropy_J_per_K_mol_atoms": {"50 K": 3.5, "100 K": 10.1, "200 K": 21.5, "298 K": 29.9, "600 K": 46.3, "1000 K": 58.8}, "isochoric_heat_capacity_J_per_K_mol_atoms": {"50 K": 6.5, "100 K": 12.9, "200 K": 19.7, "298 K": 22.2, "600 K": 24.2, "1000 K": 24.7}, "isochoric_specific_heat_at_298_K_J_per_g_K": 0.396, "mean_on_site_force_constant_N_per_m": {"Al": 171, "As": 186, "Se": 134}, "rms_displacement_along_one_axis_at_298_K_Å": {"Al": 0.1, "As": 0.091, "Se": 0.105}, "rms_displacement_along_one_axis_at_0_K_Å": {"Al": 0.053, "As": 0.042, "Se": 0.045}, "rms_displacement_by_axis_at_298_K_Å": {"Al": {"a": 0.1, "b": 0.099, "c": 0.1}, "As": {"a": 0.089, "b": 0.093, "c": 0.092}, "Se": {"a": 0.102, "b": 0.113, "c": 0.101}}}, "structure": {"cell": {"a": 12.987, "b": 3.879, "c": 6.803, "beta": 99.13}, "sites": [["Al", "2a", 0, 0, 0], ["Al", "2a", 0.2304, 0, 0.7678], ["Al", "2a", 0.4935, 0, 0.5046], ["As", "2a", 0.4221, 0, 0.8142], ["Se", "2a", 0.1805, 0, 0.0788], ["Se", "2a", 0.6808, 0, 0.5493], ["Se", "2a", 0.9248, 0, 0.3109]], "relaxed_in": "r²SCAN+rVV10", "starting_structure": "a calculated one, made by putting other elements into a structure from the Materials Project or the Crystallography Open Database and relaxing it with the learned potential PET-OMat"}, "ground_state": {"method": "r²SCAN+rVV10", "program": "dft", "energy_above_hull_meV_per_atom": 13, "magnetic_order": "none"}, "notes_on_the_results": {"notes": ["For the interpolation, each force constant, apart from the dipoles' part, which is summed by Ewald's method, is shared among its pair's periodic images, with weights that fall as the seventh power of their distance, and the shares are then adjusted to meet Born and Huang's conditions of rotational invariance and zero stress. That leaves the modes at the superlattice's own wavevectors as they were calculated.", "The zone's boundary is listed only where a wave doubles the cell. The softest mode there has 83% of its kinetic energy on Se, and moves the atoms mostly along b. Se moves furthest.", "The dispersion's lines are in the reciprocal axes of the conventional cell, and run from Γ up to the wave that doubles the primitive cell. A point with * is interpolated, which is least sure for the lowest branches, and can make a real mode imaginary, or an imaginary one real. At ζ = 0 the longitudinal modes have their shift for that direction. On a superlattice under 10 Å across, a low mode with * can be off by half or more, as one was in our test of HfVGe."]}, "run_times": {"this_property": ["r²SCAN+rVV10 single point, 29 runs (7 atoms, 128 k-points): 18 to 32 s each on 4 vCPUs (AMD EPYC), summing to 12 min.", "r²SCAN+rVV10 single point, 84 runs (14 atoms, 64 k-points): 7 to 15 s each on 16 vCPUs (AMD EPYC), summing to 17 min.", "r²SCAN DFPT permittivity and Born charges with their ground state (7 atoms, 96 k-points, 432-point k-mesh for the density and further k-points of its own for the field's response): 39 s on 16 vCPUs (AMD EPYC).", "phonopy, phonon spectrum and thermal properties from given force constants (7 atoms): 2 s on 4 vCPUs (AMD EPYC).", "phonopy, phonon spectrum and thermal properties from given force constants (7 atoms): 9 s on 1 vCPU (Intel Xeon).", "phonopy, phonon density of states from given force constants (7 atoms): 4 s on 1 vCPU (Intel Xeon).", "phonopy, phonon dispersion from given force constants (7 atoms): 1 s on 1 vCPU (Intel Xeon).", "Together these used 5.5 vCPU-hours."]}}